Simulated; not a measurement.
{"formula": "Y6InAl", "space_group": "P4/mmm", "property": "orbital make-up of the electronic states", "method": {"name": "r²SCAN, with Löwdin's projections of the states", "program": "our DFT code", "known_error": "In our tests on 61 crystals, our DFT code and VASP agreed within 0.05 eV on a centre and 1 point on a share nine times in ten, but another choice of orbitals often changes a share by 10 to 60% of itself, and typically moves a centre by 0.1 eV, or by 0.3 for an early metal's d and 0.7 for a metal's p."}, "notes": ["Our DFT code projects the states on free atoms' orbitals, made orthogonal by Löwdin's method, and our own script averages over energy, so counts and shares are approximate.", "A shell's centre is the mean energy of the middle 80% of its filled states, over all its element's atoms, and its marks are the means around their 10% and 90% points. Its count includes its share of the bonds, so a formally empty shell has one too.", "Energies are from the Fermi level, and states are counted down to −17 eV. A shell may have gaps between its marks, so its centre is a mean and needn't be a level. Weight in a distant band can pull a mark far out, and the centre too.", "Densities of states are of both spins, and are converged to about 5%, except beside narrow peaks and in dips. Those at the Fermi level are averaged over about 0.1 eV, so beside a steep edge they take in its tail.", "The rest of the states lies in shells that aren't named, such as most elements' outer s, or in no orbital, as between the atoms. Most metals' empty p shells aren't projected on, so their neighbours' counts and shares take in part of that weight.", "The d shell of Y is wide enough to take in part of the neighbours' states, so its weight in the filled states and at the Fermi level can be too high.", "These states are calculated without spin–orbit coupling, which would split In 5p.", "The remaining notes are on the crystal's structure and ground state.", "r²SCAN can give a metal moments that are too large, or that the real one lacks, and can choose the wrong order."], "structure": {"cell": {"a": 4.837, "c": 9.67}, "sites": [["Y", "1a", 0, 0, 0], ["Y", "1b", 0, 0, 0.5], ["Y", "4i", 0, 0.5, 0.2547], ["In", "1c", 0.5, 0.5, 0], ["Al", "1d", 0.5, 0.5, 0.5]], "relaxed_in": "r²SCAN", "starting_structure": "a calculated one from the Alexandria database"}, "values": {"filled_shells": {"Y 4d": {"electrons_per_atom": 2.1, "centre_eV": -1.21, "lower_mark_eV": -3.4, "upper_mark_eV": -0.2}, "In 5s": {"electrons_per_atom": 1.2, "centre_eV": -5.66, "lower_mark_eV": -6.3, "upper_mark_eV": -4.2}, "In 5p": {"electrons_per_atom": 2.6, "centre_eV": -1.65, "lower_mark_eV": -3.1, "upper_mark_eV": -0.7}, "Al 3p": {"electrons_per_atom": 2.5, "centre_eV": -1.6, "lower_mark_eV": -3.0, "upper_mark_eV": -0.7}}, "states_at_the_fermi_level_per_eV_per_atom": 0.72, "mean_states_per_eV_per_atom_in_ranges_from_the_fermi_level": {"−1.5 to 0 eV": 1.02, "−0.3 to 0 eV": 0.79, "0 to 0.3 eV": 0.82, "0 to 1.5 eV": 1.06}, "shares_at_the_fermi_level_percent": {"Y 4d": 84, "Al 3p": 3, "In 5p": 3, "the rest": 10}, "states_at_the_fermi_level_per_eV_per_atom_of_its_element": {"Y 4d": 0.8, "In 5s": 0.004, "In 5p": 0.16, "Al 3p": 0.18}}, "ground_state": {"method": "r²SCAN", "program": "our DFT code", "energy_above_hull_meV_per_atom": 54, "magnetic_order": "ferromagnetic"}, "notes_on_the_results": {"notes": ["Within 1.5 eV of the Fermi level the density of states, per eV and atom and averaged over about 0.1 eV, is highest (1.91) at −1.10 eV. It stays above half of that from −1.33 to −0.78 eV. Within 1.5 eV of the Fermi level it is lowest (0.51) at −1.45 eV."]}, "run_times": {"this_property": ["Our DFT code, r²SCAN single point with density of states (8 atoms, 256 k-points, 1,372-point k-mesh for the density of states, spin-polarised): 32 s on 16 vCPUs (AMD EPYC)."]}}